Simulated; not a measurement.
{"formula": "CrCl2", "space_group": "Pnnm", "property": "relaxed structure and ground state", "method": {"name": "optB86b-vdW", "program": "VASP 6.6.1", "in_general": "The crystal is relaxed with density functional theory in VASP, a plane-wave PAW code, using optB86b-vdW, a nonlocal van der Waals functional, with spin. DFT starts from a learned potential's guess (PET-MAD or PET-OMat) where that lies near the starting structure, and from the starting structure too where the guess goes far. A few collinear magnetic orders are tried wherever a moment survives, and the relaxation keeps the starting symmetry unless such an order lowers it. All this is at 0 K, for perfectly ordered crystals, without zero-point energy, spin–orbit coupling or a Hubbard U. VASP gives the energies, forces and stresses, and our own optimiser moves the atoms and the cell, with the stress corrected for the finite cutoff.", "caveats": ["This functional's exchange is a GGA's, which makes a magnetic insulator's gap far too narrow, or closes it. In our test rev-vdW-DF2 gave NiCl₂ 1.0 eV, where HSE06 gave 4.2."]}, "notes": ["This functional's exchange is a GGA's, which makes a magnetic insulator's gap far too narrow, or closes it. In our test rev-vdW-DF2 gave NiCl₂ 1.0 eV, where HSE06 gave 4.2."], "caution": "Some of these results are doubtful; see the notes after them.", "structure": {"cell": {"a": 5.864, "b": 6.563, "c": 3.407}, "sites": [["Cr", "2a", 0, 0, 0], ["Cl", "4g", 0.2676, 0.3584, 0]], "relaxed_in": "optB86b-vdW", "starting_structure": "a measured one from the Crystallography Open Database", "before_relaxation": {"space_group": "Pnnm", "cell": {"a": 5.957, "b": 6.621, "c": 3.48}, "sites": [["Cr", "2a", 0, 0, 0], ["Cl", "4g", 0.27, 0.359, 0]]}}, "values": {"volume_Å3_per_atom": 21.86, "density_g_per_cm3": 3.11, "formation_energy_eV_per_atom": -1.113, "band_gap_eV": 0.83, "least_direct_gap_eV": 0.85, "magnetic_order": "antiferromagnetic", "net_spin_moment_μB_per_formula_unit": 0.0, "largest_atomic_spin_moment_μB": 3.3}, "measured": ["Measured at an unlisted temperature: a = 5.957 Å, b = 6.621 Å and c = 3.480 Å (Tracy et al., Acta Crystallographica 14, 927, 1961; COD 2310476). The relaxed volume is 4.5% smaller. In the measured cell, the relaxed fractional coordinates put every atom within 0.02 Å of its measured place."], "notes_on_the_results": {"notes": ["Relaxed CrCl₂: space group Pnnm, 6 atoms in the primitive cell, 21.86 Å³ per atom, 3.11 g/cm³", "Neighbours: Cr has 6 Cl (4 at 2.37 and 2 at 2.83 Å) [CrCl₆ octahedron, uneven bonds]. Cl has 3 Cr (2 at 2.37 and 1 at 2.83 Å, the nearest two 92° apart). The shortest Cr–Cr distance is 3.41 Å.", "Formation energy: −1.113 eV per atom, from antiferromagnetic bcc Cr (space group Im-3m) and Cl₂ molecules.", "Magnetism: antiferromagnetic, with no net moment. Spins are opposed in all of the Cr–Cr pairs at 3.41 Å and in half at 4.72 Å. The spins form (001) layers 1.7 Å apart, two up and two down. The moments within atomic spheres, whose radii are about 0.4 of each atom's shortest bond and so grow with it, are Cr ±3.30 μB.", "This is the lowest state found from 14 collinear starts. On the structure relaxed from parallel spins, rougher runs with fewer k-points give the states these energies in meV per Cr, by the share of Cr–Cr pairs that are opposed: all at 3.49 Å, half at 4.70 Å, all at 5.86 Å and all at 6.47 Å, −15.4; this order (all at 3.49 Å, half at 4.70 Å, none at 5.86 Å and none at 6.47 Å), −14.0; all at 3.49 Å, half at 4.70 Å, half at 5.86 Å and half at 6.47 Å, −12.9; all at 3.49 Å, half at 4.70 Å, none at 5.86 Å and half at 6.47 Å, −12.8; parallel, 0. With each relaxed and with the full k-points, this state lies 25 meV per Cr below parallel spins. The order that is lowest in the list ends 0.4 meV per Cr above this one. The list leaves out further states, from −12.4 up.", "This order shifts atoms by up to 0.05 Å, which is averaged out in the structure above.", "Band gap (optB86b-vdW): 0.83 eV, indirect. The least direct gap is 0.85 eV. That is in the zone of the magnetic cell, which is twice as large as the crystal's primitive cell and folds its bands."]}, "run_times": {"this_calculation": ["VASP, optB86b-vdW single point, 23 runs (spin-polarised): from 30 s (6 atoms, 60 k-points, light settings) to 5.0 min (12 atoms, 96 k-points) on 16 vCPUs, summing to 30 min.", "VASP, optB86b-vdW single point, 6 runs (24 atoms, spin-polarised): from 2.0 min (20 k-points, light settings) to 3.6 min (24 k-points, light settings) on 32 vCPUs, summing to 16 min.", "The learned potential PET-OMat, finite-difference Hessian to precondition DFT's relaxation, 6 runs: from 8 s (6 atoms) to 14 s (24 atoms) on 4 vCPUs (AMD EPYC), summing to 64 s.", "VASP, optB86b-vdW relaxation, 5 runs (spin-polarised): from 2.5 min (6 atoms, 72 k-points, 3 steps) to 9.0 min (12 atoms, 45 k-points, 4 steps) on 16 vCPUs, summing to 34 min.", "VASP, optB86b-vdW relaxation (24 atoms, 24 k-points, spin-polarised, 5 steps): 13 min on 32 vCPUs (AMD EPYC).", "VASP, optB86b-vdW single point with band energies (12 atoms, 96 k-points, bands at 178 k-points, spin-polarised): 12 min on 16 vCPUs (AMD EPYC).", "Together these used 36 vCPU-hours."]}}